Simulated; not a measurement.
{"formula": "CsFe(SO4)2", "space_group": "P-3", "property": "magnetic ordering temperature, exchange couplings and magnons", "method": {"name": "r²SCAN+U (U = 2.5 eV on Fe) fit to collinear orders' energies, with a classical Monte Carlo", "program": "The DFT code and UppASD 6.0.2", "known_error": "On oxides and fluorides with a U it was mostly too low, and came within a quarter of the measured ordering temperature for 7 of 9 in our first test but only 1 of 11 in a second, where it gave 0.1 to 2 times the measured one, and it was far too high for a ferromagnetic iodide."}, "notes": ["These values belong to the calculated collinear order, which may well not be the real one, and another order would have others.", "The couplings are from the energies of collinear orders, with the relaxed crystal held. 6 runs were made, in cells of up to 24 atoms. The k-meshes have 24 to 36 points.", "The model leaves out anisotropy, which can hold a collinear order against a small gain.", "The Curie–Weiss temperature is much rougher than an ordering temperature, and can have the wrong sign where couplings compete.", "A coupling's neighbours are the number of such pairs that an atom of its first site has, on average.", "With the same couplings, quantum spins S would have mean-field and Curie–Weiss temperatures (S + 1)/S times as large as these classical ones.", "With a U the couplings and magnons may still be too strong. Classical spins order too low, which can hide that in the temperature.", "The remaining notes are on the crystal's structure and ground state.", "In our tests on oxides, the gap in r²SCAN with a U missed measured ones by 0.5 eV on average, and was about as often too wide as too narrow.", "r²SCAN+U can choose the wrong magnetic order, or give one to a crystal that really has none."], "caution": "Some of these results are doubtful; see the notes after them.", "structure": {"cell": {"a": 4.914, "c": 8.817}, "sites": [["Cs", "1a", 0, 0, 0], ["Fe", "1b", 0, 0, 0.5], ["S", "2d", "1/3", "2/3", 0.3095], ["O", "2d", "1/3", "2/3", 0.1446], ["O", "6g", 0.0753, 0.3609, 0.3661]], "relaxed_in": "r²SCAN+U (U = 2.5 eV on Fe)", "starting_structure": "a calculated one from the Materials Project"}, "values": {"neel_temperature_K": null, "mean_field_temperature_K": null, "curie_weiss_temperature_K": -27, "model_keeps_the_order": false, "magnon_bandwidth_meV": null, "mean_spins_with_what_they_induce_μB": {"Fe": 5.0}, "chief_couplings": [{"pair": "Fe–Fe", "distance_Å": 4.91, "neighbours": 6, "spins": "67% opposed", "J_meV": -1.17}, {"pair": "Fe–Fe", "distance_Å": 8.82, "neighbours": 2, "spins": "opposed", "J_meV": 0.0}]}, "measured": ["The measured magnetic order is antiferromagnetic, in a 120° helical pattern, at 1.3 K, by neutron diffraction, on a powder (Serrano-González et al., Journal of Applied Physics, 1998).", "A real order can be non-collinear, or repeat over a longer distance than any of the few arrangements that are calculated."], "ground_state": {"method": "r²SCAN+U", "program": "dft", "energy_above_hull_meV_per_atom": 0, "magnetic_order": "antiferromagnetic"}, "notes_on_the_results": {"notes": ["They are fitted to E = −Σ J e·e over pairs of unit vectors, so a positive J favours parallel spins. There are 2 couplings, out to 8.8 Å, which take in those of longer bonds. The fit has no separate term for one bond within that reach. The fit misses the energies by 0.00 meV per spin, where those energies span 4.7 meV per spin.", "All of one atom's couplings add up to: Fe +2.34 meV. In such a sum each counts as positive where it favours this order. In the model, parallel spins lie 4.7 meV per spin above this order, with the structure held.", "Cooled in UppASD, the model ends in a spiral or canted state, 0.58 meV per spin below this order. That gain is 33.3% of the cooled state's energy. In that state the Fe–Fe pairs at 4.91 Å that are parallel in this order have a mean cosine of −0.50, and the Fe–Fe pairs at 4.91 Å that are opposed in this order have a mean cosine of −0.50.", "In a classical Monte Carlo (UppASD) the cooled state orders at 4.2 K, against 14 K in mean field. Since that state isn't the collinear order that was calculated, neither of its temperatures is given as a value. In one direction its order has next to no stiffness, since its layers or chains are hardly coupled or since couplings cancel, and a lone layer or chain of such spins never quite orders. So the Monte Carlo's figure is only an estimate: the temperature at which the order spreads across the finite sample that was simulated, or across one of its layers. Whether and where the real crystal orders would depend on its anisotropy and on quantum fluctuations, which are left out."]}, "run_times": {"this_property": ["r²SCAN+U single point, 4 runs (24 atoms, spin-polarised): from 10 s (24 k-points) to 18 s (36 k-points) on 16 vCPUs (AMD EPYC), summing to 50 s.", "r²SCAN+U single point, 2 runs (24 atoms, 36 k-points, spin-polarised): 12 to 13 s each on 4 vCPUs (AMD EPYC).", "UppASD, classical Heisenberg Monte Carlo temperature scan with the model's ground state (2 spins and 8 couplings per cell, supercells of some thousands of spins): 46 s on 16 vCPUs (AMD EPYC).", "Together these used 27 vCPU-minutes."]}}